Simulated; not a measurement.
{"formula": "RbPb2F7", "space_group": "Cmmm", "property": "electric field gradients and quadrupole couplings", "method": {"name": "r²SCAN", "program": "dft", "known_error": "In our tests on 74 crystals, 83 quadrupole couplings of various elements lay typically 10% from the measured ones, and within 25% four times in five, though small ones can be far off."}, "notes": ["The gradients are for atoms at rest. Vzz is the tensor's principal value of largest size. A coupling is the size of eQVzz/h, for the isotope's tabulated quadrupole moment Q (Stone, IAEA, INDC(NDS)-0833, 2021). A site's number counts its element's sites in the structure's order.", "Spin–orbit coupling is left out, which can move the gradients at and beside Pb. In our tests it moved some heavy elements' by next to nothing, and Bi's in Bi₂Se₃ by over half.", "We haven't compared a gradient at Pb with measurement, so the known error doesn't cover it."], "caution": "Some of these results are doubtful; see the notes after them.", "values": {"sites": {"Rb": {"Vzz_1e21_V_per_m2": -3.62, "asymmetry": 0.67, "Vzz_axis": "along c", "isotope": "87Rb", "quadrupole_coupling_size_MHz": 11.7, "highest_NQR_line_MHz": 6.25}, "Pb": {"Vzz_1e21_V_per_m2": 6.13, "asymmetry": 0.5}, "F1": {"Vzz_1e21_V_per_m2": 17.1, "asymmetry": 0.19}, "F2": {"Vzz_1e21_V_per_m2": 15.4, "asymmetry": 0.04}, "F3": {"Vzz_1e21_V_per_m2": 8.33, "asymmetry": 0.31}}}, "structure": {"cell": {"a": 7.209, "b": 11.476, "c": 4.443}, "sites": [["Rb", "2a", 0, 0, 0], ["Pb", "4j", 0, 0.3056, 0.5], ["F", "2c", 0.5, 0, 0.5], ["F", "4i", 0, 0.2909, 0], ["F", "8q", 0.1874, 0.1438, 0.5]], "relaxed_in": "r²SCAN", "starting_structure": "a calculated one from the Alexandria database"}, "ground_state": {"method": "r²SCAN", "program": "dft", "energy_above_hull_meV_per_atom": 92, "magnetic_order": "none"}, "notes_on_the_results": {"notes": ["At Pb, F1, F2 and F3, a coarser mesh of k-points may change the gradient by up to a quarter, or by 0.04 × 10²¹ V/m² where it is small.", "The remaining notes are on the crystal's structure and ground state.", "In our runs, under 1% of the halogen-rich crystals that began from a measured structure were metals without moments. So the real crystal may distort, split its valences or take moments, and have a gap, though HSE06 seldom opened one in such a metal's own structure."]}, "run_times": {"this_property": ["r²SCAN single point with electric field gradients, 2 runs (10 atoms): 8 s (960 k-points) and 25 s (2,376 k-points) on 16 vCPUs (Intel Xeon)."]}}